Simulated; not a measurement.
{"formula": "SrPdGa", "space_group": "Pbcm", "property": "relaxed structure and formation energy", "method": {"name": "r²SCAN", "program": "dft", "known_error": "On alloys and other crystals with few anions or none in our tests, it missed measured formation enthalpies by 0.05 eV per atom and volumes by 1.5% on average. Its competing phases and elements may have used any of our builds. Put on one zero, their energies agreed within 0.13 meV per atom in nine of ten, but about one magnetic run in fifty ended in another state."}, "notes": ["A learned potential took the relaxation's first steps, and DFT finished it. No distortion of lower symmetry was looked for, except any that an order of spins or orbitals brings, so the crystal may be unstable against one.", "The hull is built from a list of measured and predicted phases of these elements, in the same method. Most of those were relaxed by a learned potential and then loosely by DFT, which in a few left the potential's cell as it was.", "In our tests the cohesive energies of 22 transition metals missed by 0.4 eV per atom on average, and a compound carries its elements' errors in proportion.", "The states at the Fermi level are averaged over about 0.1 eV.", "The formation energy is relative to fcc Sr (ferromagnetic in r²SCAN, unlike the real metal; the moments lower that metal by about 8 meV per Sr atom), fcc Pd (ferromagnetic in r²SCAN, unlike the real metal; the moments lower that metal by about 10 meV per Pd atom) and α-Ga."], "structure": {"cell": {"a": 5.932, "b": 7.938, "c": 5.791}, "sites": [["Sr", "4d", 0.1445, 0.0944, 0.25], ["Pd", "4d", 0.3741, 0.4759, 0.25], ["Ga", "4c", 0.6021, 0.25, 0]], "relaxed_in": "r²SCAN", "before_relaxation": {"source": "a calculated one, made by putting other elements into a structure from the Materials Project or the Crystallography Open Database and relaxing it with the learned potential PET-OMat", "space_group": "Pbcm", "cell": {"a": 6.013, "b": 7.875, "c": 5.973}, "sites": [["Sr", "4d", 0.1444, 0.0932, 0.25], ["Pd", "4d", 0.3718, 0.4754, 0.25], ["Ga", "4c", 0.6036, 0.25, 0]]}}, "values": {"formation_energy_eV_per_atom": -0.669, "energy_above_hull_meV_per_atom": 51, "cohesive_energy_eV_per_atom": 3.58, "band_gap_eV": 0.0, "states_at_fermi_level_per_eV_per_atom": 0.37, "unenhanced_sommerfeld_coefficient_mJ_per_K2_per_mol_of_atoms": 0.87, "density_g_per_cm3": 6.42, "volume_Å3_per_atom": 22.72, "magnetic_order": "none", "dimensions_of_bonding": 3, "is_polar": false, "nearest_neighbours_Å": {"Pd–Ga": 2.62, "Sr–Pd": 3.01}, "neighbours": {"Sr": "5 Pd at 3.01 to 3.32 Å, 6 Ga (2 at 3.32, 2 at 3.44 and 2 at 3.74 Å) and 4 Sr (2 at 3.68 and 2 at 3.81 Å)", "Pd": "4 Ga (2 at 2.62 and 2 at 2.67 Å), 5 Sr at 3.01 to 3.32 Å and 2 Pd at 3.28 Å", "Ga": "4 Pd (2 at 2.62 and 2 at 2.67 Å), 2 Ga at 2.90 Å and 6 Sr (2 at 3.32, 2 at 3.44 and 2 at 3.74 Å)"}, "lowest_mixture_of_other_formulas": [{"formula": "Sr3Pd3Ga2", "space_group": "Pnma", "share_of_atoms": 0.667, "formation_energy_eV_per_atom": -0.717, "structure_is_from": "Alexandria"}, {"formula": "SrGa2", "space_group": "P6/mmm", "share_of_atoms": 0.167, "formation_energy_eV_per_atom": -0.602, "structure_is_from": "the Materials Project"}, {"formula": "SrPd3Ga2", "space_group": "P6/mmm", "share_of_atoms": 0.167, "formation_energy_eV_per_atom": -0.812, "structure_is_from": "OQMD"}], "energy_above_that_mixture_meV_per_atom": 44}, "notes_on_the_results": {"notes": ["The crystal lies 51 meV per atom above another structure of this formula, one built by analogy with a form of LaNiGa, in space group P2_1/c. That structure has a formation energy of −0.720 eV per atom and 24.0 Å³ per atom, and is listed with 12 atoms in its primitive cell. On its own mesh of k-points, that structure's gap is zero in r²SCAN.", "No lower state came from starting with parallel spins."]}, "run_times": {"relaxation_and_ground_state": ["The learned potential PET-MAD, first guess at the structure, which DFT may not use (12 atoms): 10 s on 4 vCPUs (Intel Xeon).", "r²SCAN single point, 5 runs (12 atoms): from 15 s (36 k-points, spin-polarised) to 46 s (350 k-points) on 4 vCPUs, summing to 2.0 min.", "r²SCAN relaxation (12 atoms, 150 k-points, 5 steps): 25 s on 4 vCPUs (AMD EPYC 9R45).", "r²SCAN single point with band energies (12 atoms, 180 k-points, bands at 148 k-points): 29 s on 4 vCPUs (Intel Xeon 6975P-C).", "Together these used 12 vCPU-minutes."]}}